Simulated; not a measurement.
{"formula": "AgNiInF6", "space_group": "P-31c", "property": "orbital make-up of the electronic states", "method": {"name": "r²SCAN+U (U = 2.4 eV on Ni), with Löwdin's projections of the states", "program": "our DFT code", "known_error": "In our tests on eleven compounds of Cr to Ni, VASP's U, which acts on other orbitals than our DFT code's, gave the d states 1 to 9 points more of the valence edge, in one made the lowest empty state another band's, and moved the d states' centre up by up to 0.4 eV and the anion's p down by up to 0.6 in the five where those were compared, while another choice of orbitals often changes a share by 10 to 60% of itself."}, "notes": ["Our DFT code projects the states on free atoms' orbitals, made orthogonal by Löwdin's method, and our own script averages over energy, so counts and shares are approximate.", "A shell's centre is the mean energy of the middle 80% of its filled states, over all its element's atoms, and its marks are the means around their 10% and 90% points. Its count includes its share of the bonds, so a formally empty shell has one too.", "What a shell has below the lowest energy that is counted, as in the 2s bands of N, O and F, is left out, so its count can be short.", "Energies are from the valence-band top, and states are counted down to −12 eV, or −17 for In 5s. A shell may have gaps between its marks, so its centre is a mean and needn't be a level. Weight in a distant band can pull a mark far out, and the centre too.", "The U lowers the filled states of the shell that it acts on and raises the empty ones, so these figures depend on its size.", "The shares of the highest filled and the lowest empty state are means over any states that are degenerate with them. Those within 0.3 eV can differ, since a flatter band nearby can outweigh that state.", "These states are calculated without spin–orbit coupling, which would split In 5p.", "The remaining notes are on the crystal's structure and ground state.", "In our tests on five chlorides and bromides, the gap in r²SCAN with a U was up to 1.5 eV too narrow. We have tested no fluoride, whose gap may be several eV too narrow.", "r²SCAN+U can choose the wrong magnetic order, or give one to a crystal that really has none."], "caution": "Some of these results are doubtful; see the notes after them.", "values": {"filled_shells": {"Ag 4d": {"electrons_per_atom": 10.0, "centre_eV": -0.57, "lower_mark_eV": -1.8, "upper_mark_eV": -0.1}, "Ni 3d": {"electrons_per_atom": 8.1, "centre_eV": -2.95, "lower_mark_eV": -6.0, "upper_mark_eV": -1.7}, "In 5s": {"electrons_per_atom": 0.4, "centre_eV": -6.7, "lower_mark_eV": -6.8, "upper_mark_eV": -4.8}, "In 5p": {"electrons_per_atom": 0.5, "centre_eV": -5.18, "lower_mark_eV": -5.9, "upper_mark_eV": -3.2}, "F 2p": {"electrons_per_atom": 5.6, "centre_eV": -4.27, "lower_mark_eV": -5.9, "upper_mark_eV": -2.8}}, "shares_within_0.3_eV_of_the_valence_band_top_percent": {"Ag 4d": 85, "F 2p": 13, "Ni 3d": 1, "the rest": 1}, "shares_within_0.3_eV_of_the_conduction_band_bottom_percent": {"In 5s": 27, "F 2p": 6, "In 5p": 2, "the rest": 65}, "shares_of_the_highest_filled_state_percent": {"Ag 4d": 81, "F 2p": 17, "Ni 3d": 1, "the rest": 1}, "shares_of_the_lowest_empty_state_percent": {"In 5s": 26, "F 2p": 4, "the rest": 69}}, "structure": {"cell": {"a": 5.473, "c": 10.052}, "sites": [["Ag", "2b", 0, 0, 0], ["Ni", "2c", "1/3", "2/3", 0.25], ["In", "2d", "2/3", "1/3", 0.25], ["F", "12i", 0.0103, 0.3723, 0.1417]], "relaxed_in": "r²SCAN+U (U = 2.4 eV on Ni)", "starting_structure": "a calculated one from the Alexandria database"}, "ground_state": {"method": "r²SCAN+U", "program": "our DFT code", "energy_above_hull_meV_per_atom": 39, "magnetic_order": "antiferromagnetic", "kind_of_order_is_decided_in_this_method": false}, "notes_on_the_results": {"notes": ["The rest of the states lies in shells that aren't named, such as most elements' outer s, or in no orbital, as between the atoms. At the conduction-band bottom it is so large that the named shells are a poor description. Most metals' empty p shells aren't projected on, so their neighbours' counts and shares take in part of that weight.", "The remaining notes are on the crystal's structure and ground state.", "The magnetic order is undecided, since the lowest states are too close to rank with confidence.", "The gap depends on the order: in r²SCAN+U and on the same k-points, another state, with a net moment of 2.0 μB per formula unit, has a gap that is 0.06 eV narrower."]}, "run_times": {"this_property": ["Our DFT code, r²SCAN+U single point with density of states (18 atoms, 108 k-points, 864-point k-mesh for the density of states, spin-polarised): 70 s on 16 vCPUs (AMD EPYC)."]}}